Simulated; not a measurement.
{"formula": "PdF4", "space_group": "Fdd2", "property": "point defect", "of": {"defect": "interstitial F"}, "method": {"name": "DD-RSH-CAM supercell at one k-point, with the atoms held where r²SCAN left them after a search in PBEsol, and corrected for its size", "program": "VASP 6.6.1, with our DFT code for the band gap and the permittivities, and pydefect 0.10.1 for the correction"}, "notes": ["Charges from +1 to −1 were calculated, in a supercell of 80 atoms whose images lie 10.8 Å apart. There, at one mean-value k-point, away from Γ, VASP relaxed eleven defect structures with PBEsol, and then, with r²SCAN, the best at each charge that the defect held. A relaxation stops, often at its first step in the second functional, once it is predicted to gain under 4 meV more in the first or 8 meV in the second, and that gain is counted. One that runs out of steps may have up to 50 meV left. The size correction (after Kumagai and Oba) uses a static permittivity of 3.6 to 5.6 by axis.", "VASP then ran DD-RSH-CAM on three of the defect's structures and on the perfect cell, with the atoms held. Those are the states that were stable in r²SCAN or might become so, and the hybrid hasn't tested any other charge. The valence-band top is the perfect cell's highest level, moved by r²SCAN's step from its k-point to the true top, and the gap of 5.5 eV is DD-RSH-CAM's by our DFT code. DD-RSH-CAM's share of exact exchange falls from 100% at short range to 25% at long range, which is the inverse of the crystal's electronic permittivity, and is half way between at 0.4 Å. Where a band edge is made of d levels whose shell isn't full, DD-RSH-CAM's gap can be far too wide: by 1 to 3 eV in the monoxides from MnO to NiO (Liu et al., 2020, J. Phys.: Condens. Matter 32, 015502). In our tests it is 0.7 eV too wide in TiO₂, whose shell is empty, and in LiCoO₂, whose cobalt has no moment, it is 6.5 eV where HSE06 gives 4.2.", "Each charge's spin was chosen at a k-point that splits degenerate levels, and in PBEsol unless another came close there, so a higher one may be the true one. Only its likeliest places were calculated, so a lower one may have been missed. Only the nearest neighbours are listed, so longer bonds may be left out.", "The remaining notes are on the crystal's structure and ground state.", "In our tests on compounds of Rh, Ir, Pd, Pt or Au with oxygen or a halogen, the gap in r²SCAN was typically 30 to 50% narrower than HSE06's, which may itself be too wide."], "caution": "Some of these results are doubtful; see the notes after them.", "structure": {"cell": {"a": 9.16, "b": 9.426, "c": 5.794}, "sites": [["Pd", "8a", 0, 0, 0], ["F", "16b", 0.1132, 0.0895, 0.7807], ["F", "16b", 0.1144, 0.0915, 0.2589]], "relaxed_in": "r²SCAN", "starting_structure": "a measured one from the Crystallography Open Database"}, "values": {"host_band_gap_eV": 5.52, "stable_charges": [1, 0, -1], "transition_levels": [{"charges": "+1/0", "above_valence_band_eV": 1.81, "below_conduction_band_eV": 3.7}, {"charges": "0/-1", "above_valence_band_eV": 4.39, "below_conduction_band_eV": 1.12}]}, "ground_state": {"method": "r²SCAN", "program": "our DFT code", "energy_above_hull_meV_per_atom": 0, "magnetic_order": "none"}, "notes_on_the_results": {"notes": ["As the Fermi level rises through the gap, the defect's charge goes from +1 to 0, then −1. (+1/0) lies 1.81 eV above the valence-band top and 3.70 eV below the conduction-band bottom. (0/−1) lies 4.39 eV above the valence-band top and 1.12 eV below the conduction-band bottom.", "Counting from the valence-band top, the study from r²SCAN's energies, in HSE06's gap of 3.0 eV, has (+1/0) at 1.01 eV; (0/−1) at 2.36 eV. That puts (+1/0) 1.97 eV and (0/−1) 0.62 eV below HSE06's conduction-band bottom.", "At a charge of −1, it has 1 Pd at 1.87 Å and 1 F at 2.18 Å, and 2 F atoms have moved 0.8 Å away from it. At a charge of 0, with one unpaired electron and 88% of the atoms' spin on two F, it has 1 Pd at 1.88 Å and 2 F at 1.91 to 2.29 Å, and one F atom has moved 0.8 Å away from it. At a charge of +1, it has 2 F at 1.71 to 1.75 Å.", "At a charge of +1, DD-RSH-CAM leaves a force of 2.5 eV/Å, net of any in the perfect cell, on an atom, so that state might gain up to some tenths of an eV by relaxing.", "Not every starting structure settled in the search for a distortion that traps a hole at a charge of −1, so a lower state at a charge of 0 may have been missed."], "on_the_method": {"known_error": "This sort of defect wasn't checked systematically, but donors' levels deeper than 0.1 eV were 0.4 eV from measured ones on average, and anion vacancies' 0.2 eV."}}, "run_times": {"this_property": ["Our DFT code, r²SCAN DFPT permittivity and Born charges with their ground state (10 atoms, 6×6×6 k-mesh, further k-points of its own for the field's response): 18 s on 16 vCPUs (AMD EPYC).", "Our DFT code, RPA@r²SCAN dielectric matrix at one q-point with its ground state (10 atoms, 4 k-points, 1,122 empty bands, 150 eV screening cutoff): 33 s on 16 vCPUs (AMD EPYC).", "Our DFT code, DD-RSH-CAM single point (10 atoms, 5×5×5 k-mesh): 30 s on 16 vCPUs (AMD EPYC).", "Our DFT code, DD-RSH-CAM's screened stand-in single point with band energies (10 atoms, 5×5×5 k-mesh, bands at 3 k-points): 80 s on 16 vCPUs (AMD EPYC).", "Our DFT code, r²SCAN single point (10 atoms, 72 k-points): 7 s on 4 vCPUs (AMD EPYC).", "Our DFT code, HSE06 single point with band energies (10 atoms, 5×5×5 k-mesh, bands at 3 k-points): 62 s on 16 vCPUs (AMD EPYC).", "Our DFT code, r²SCAN single point with band energies (10 atoms, 189 k-points, bands at 4 k-points): 12 s on 4 vCPUs (AMD EPYC).", "Our DFT code, r²SCAN DFPT Γ-point phonons, permittivity and Born charges with their ground state (10 atoms, 6×6×6 k-mesh, further k-points of its own for the field's response): 29 s on 16 vCPUs (AMD EPYC).", "pydefect, finite-size charge corrections, 22 runs: 2 to 4 s each on 4 vCPUs, summing to 53 s.", "Its runs, timed or not, include those on the perfect crystal, and the semilocal search for the defect's structures."]}}